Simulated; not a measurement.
{"film": "organosilicate glass (SiCOH) with one methyl group to three Si", "guest": "Re", "charge": "+1", "method": "Plane-wave PAW DFT in our DFT code, at Γ, in fixed periodic cells with one added atom of the guest. Many starts were proposed by a learned potential, and r²SCAN found every structure here, with a cutoff of 330 eV, coarse grids and a held total spin. Energies are single points at those structures, with a free spin and the program's search for lower electronic states, in r²SCAN, r²SCAN+rVV10 and PBEsol at 570 eV, and in HSE06 and DD-PBE0 at 510 eV. (The cutoffs are smooth, and the program's warnings quote their upper ends, 10% higher.) Another method may prefer another site, spin or path than r²SCAN's. DD-PBE0 is PBE0 with 1/ε∞ of exact exchange, here 0.48. A full shell with a wide gap was tested for a magnetic state only in r²SCAN. There is no spin–orbit coupling, and no thermal or zero-point term. A cell's highest filled and lowest empty Kohn–Sham levels are given where they lie at the guest, shifted for its images, which can put them outside the gap.", "cells": "The film is modelled by 5 periodic cells, with no surface, which were chosen from 12 for a low energy and a wide gap. Each was built from chosen groups, with no dangling bond, by Wooten, Winer and Weaire's bond switching on our own rough springs, at a chosen 1.72 g/cm³, so its chemistry is assumed, and a deposited film has more defects. The learned potential PET-MAD-S 1.6 then relaxed each, with or without a brief anneal, and kept whichever of 60 or more local disturbances lowered it, and r²SCAN+rVV10 relaxed it to zero stress. This record uses 3 of them.", "check_against_measurements": "This film and charge haven't been checked. In the method's main check, which it missed, singly charged ions' barriers in SiO₂ and As₂Se₃ were about a quarter too low. Six looser comparisons were from 56% too low to 31% too high, and four disputed or doubtful measurements were missed by factors of 2 to 9.", "known_errors": "Cells' barriers scatter by a median 21% of their mean. A missed chain leaves a barrier too high, and a missed site too low. Searched twice as hard from another seed, 11 barriers under 2.8 eV moved by a mean of 7% (37% at worst). Higher ones are usually too high: 11 moved by a mean of 12% (39% at worst), mostly downwards. The RPA, at r²SCAN's structures, differed from 113 full shells' barriers by a mean of 4%, and VASP's r²SCAN from 14 barriers by 1%. In cells four times as large, 9 barriers at charge +1 moved by a mean of 1.4%, and 3 other saddles weren't found again. Real films have rarer and deeper traps, and other defects, than a few small cells do.", "film_alone": {"atoms_in_a_cell": {"Si": 30, "C": 10, "O": 55, "H": 30}, "density_g_per_cm3": 1.79, "r²SCAN_permittivity_at_Γ_as_a_median_of_three_cells": {"static": 3.27, "optical": 2.07}, "gap_at_Γ_eV": {"r²SCAN": 6.36, "r²SCAN+rVV10": 6.22, "PBEsol": 5.68, "HSE06": 7.25, "DD-PBE0": 10.12}}, "definitions": "A cell's barrier is the highest top on the lowest chain of hops found that takes the guest from its lowest site to a site at least 10 Å away, and counts from the lowest site. The search, in r²SCAN, pulled the guest from the low sites in many directions, ran elastic bands between some of them, converged the saddles that mattered, and relaxed to both sides of each. The other methods were run only at the first site and r²SCAN's one or two highest tops, so they can miss their own highest. It's that atom's own barrier, with no field and no other defect. The charge is the whole cell's, and the barrier has no correction for its images. The film's strain energy is that of its atoms as they stand, with the guest taken away, over the untouched film. Its lasting change compares the last site with the first, each emptied and relaxed. Two of the film's atoms count as bonded up to 0.33 Å over their covalent radii's sum, unless both are Si, Ge, B or P and they share two or more N, O or C neighbours. A bond is listed as broken or made only if their distance also changes by over 0.5 Å, and a metal's contacts with metals, Si or Ge aren't listed.", "this_charge's_mean_energy_over_the_stablest_at_mid-gap_eV": {"r²SCAN": 0.0, "HSE06": 0.0}, "mean_barrier_eV": {"r²SCAN": 3.31, "r²SCAN+rVV10": 3.31, "PBEsol": 3.44, "HSE06": 3.29, "DD-PBE0": 3.23}, "methods_spread_percent_of_r²SCAN's": 6, "methods_agree_on_the_cells'_order": false, "rates": {"about": "log₁₀ of the rate a second of such a move, from each method's mean barrier, with an assumed prefactor of 10¹³ a second, no field, and the film and the charge unchanged. An error of 0.2 eV is 1.5 powers of ten at 400 °C.", "100 °C": {"r²SCAN": -31.7, "r²SCAN+rVV10": -31.7, "PBEsol": -33.5, "HSE06": -31.4, "DD-PBE0": -30.6, "r²SCAN's_slowest_and_fastest_cells": [-40.1, -25.5]}, "400 °C": {"r²SCAN": -11.8, "r²SCAN+rVV10": -11.8, "PBEsol": -12.8, "HSE06": -11.6, "DD-PBE0": -11.2, "r²SCAN's_slowest_and_fastest_cells": [-16.5, -8.3]}}, "by_cell": {"cell 1": {"search": "278 pulls (93 of them drawing together atoms of the film that had lost a bond) and 7 bands met 150 sites and 18 converged saddles, in 13,327 force calls, of which the last 7,450 gained little or nothing.", "barrier_eV": {"r²SCAN": 3.16, "r²SCAN+rVV10": 3.14, "PBEsol": 3.09, "HSE06": 3.27, "DD-PBE0": 3.52}, "r²SCAN": {"lowest_site": {"film's_bonds_changed": {"broken": {"Si–C": 1, "C–H": 2}}, "neighbours_Å": "H 1.63, H 1.63, C 1.70, O 2.19, O 2.25", "guest's_Bader_charge_e": 0.91, "cell's_moment_μB": 0, "highest_filled_level": {"over_the_film's_valence_edge_eV": -0.31, "share_on_the_guest": 0.42}, "lowest_empty_level": {"over_the_film's_valence_edge_eV": 4.15, "share_on_the_guest": 0.35}, "film's_strain_energy_eV": 12.08, "atoms_within_3.6_Å_of_the_guest_xyz": "H 0.77 0.61 -1.30; H 0.81 0.17 1.40; C 0.68 -1.55 -0.18; O -1.78 0.16 1.26; O -1.90 0.10 -1.19; Si 2.29 0.77 0.16; H 1.11 -2.54 -0.22; Si -2.97 0.10 0.10; O -1.00 2.99 0.40; Si -1.35 0.66 2.82; O -0.30 1.86 2.65; O 2.26 2.40 0.07; O 3.21 0.13 -1.02; O 3.11 0.40 1.53; Si -2.12 0.05 -2.86"}, "highest_top": {"distance_from_the_lowest_site_Å": 4.7, "film's_bonds_changed_since_then": {"broken": {"C–H": 1}, "made": {"Si–H": 1}}, "neighbours_Å": "H 1.60, H 1.61, C 1.69, O 2.24, C 2.27", "guest's_Bader_charge_e": 1.37, "cell's_moment_μB": 0, "highest_filled_level": {"over_the_film's_valence_edge_eV": -0.45, "share_on_the_guest": 0.26}, "lowest_empty_level": {"over_the_film's_valence_edge_eV": 2.68, "share_on_the_guest": 0.45}, "film's_strain_energy_eV": 14.38, "atoms_within_3.6_Å_of_the_guest_xyz": "H 0.40 0.09 1.55; H 0.27 -1.30 -0.91; C 1.52 0.62 -0.37; O -1.11 1.95 -0.09; C 1.16 -1.78 0.79; H 2.56 0.91 -0.47; H 2.22 -1.58 0.65; H 0.95 -2.69 0.24; O -2.47 -1.74 0.43; Si -0.09 3.28 0.25; Si 0.67 -2.14 2.50; Si -2.64 1.94 -0.82; O -0.94 -2.07 2.49; O -2.32 1.21 -2.21; O 1.26 3.15 -0.62; H 1.80 -0.59 -2.96; H 2.15 1.11 -2.60; H -2.42 -0.88 -2.47"}, "hops": [{"top_eV": 2.17, "neighbours_at_the_top_Å": "H 1.61, H 1.64, C 1.70, H 1.94, O 2.54, O 2.56", "next_site_eV": 1.46, "neighbours_there_Å": "H 1.61, H 1.63, C 1.69, C 2.20, O 2.23, O 2.26", "guest_moves_Å": 3.1, "film's_largest_move_Å": 3.8, "lesser_sites_passed": 2}, {"top_eV": 3.16, "neighbours_at_the_top_Å": "H 1.60, H 1.61, C 1.69, O 2.24, C 2.27", "next_site_eV": 1.72, "neighbours_there_Å": "H 1.60, H 1.60, C 1.72, O 2.16, C 2.23, O 2.25", "guest_moves_Å": 3.8, "film's_largest_move_Å": 6.8, "lesser_sites_passed": 3}, {"top_eV": 2.78, "neighbours_at_the_top_Å": "H 1.59, C 1.70, H 2.04, O 2.30, O 2.38, O 2.57", "next_site_eV": 1.72, "neighbours_there_Å": "H 1.61, C 1.71, O 2.15, O 2.21, O 2.33, O 2.58", "guest_moves_Å": 1.7, "film's_largest_move_Å": 2.0}, {"top_eV": 2.41, "neighbours_at_the_top_Å": "H 1.61, C 1.71, O 2.16, O 2.31, O 2.44", "next_site_eV": 1.71, "neighbours_there_Å": "H 1.62, C 1.70, O 2.17, O 2.30, O 2.35, O 2.70", "guest_moves_Å": 0.6, "film's_largest_move_Å": 1.4, "lesser_sites_passed": 1}, {"top_eV": 2.43, "neighbours_at_the_top_Å": "H 1.62, C 1.70, H 2.09, O 2.14, O 2.30", "next_site_eV": 1.38, "neighbours_there_Å": "H 1.61, H 1.62, C 1.71, C 2.09, O 2.16, O 2.47", "guest_moves_Å": 2.7, "film's_largest_move_Å": 2.8, "lesser_sites_passed": 2}, {"top_eV": 2.75, "neighbours_at_the_top_Å": "H 1.60, H 1.61, C 1.70, C 2.11, O 2.38, O 2.45, O 2.63", "next_site_eV": 1.3, "neighbours_there_Å": "H 1.60, H 1.63, C 1.70, C 2.10, O 2.25, O 2.25", "guest_moves_Å": 3.0, "film's_largest_move_Å": 5.8, "lesser_sites_passed": 1}], "film's_bonds_changed_at_the_end": {"broken": {"C–H": 1}, "made": {"Si–H": 1}}, "lasting_change_in_the_film_eV": 0.67}}, "cell 2": {"search": "8 paths that a learned potential proposed, 427 pulls (108 of them drawing together atoms of the film that had lost a bond) and 7 bands met 208 sites and 31 converged saddles, in 20,402 force calls, of which the last 7,575 gained little or nothing.", "barrier_eV": {"r²SCAN": 2.85, "r²SCAN+rVV10": 2.85, "PBEsol": 3.07, "HSE06": 2.94, "DD-PBE0": 3.13}, "r²SCAN": {"lowest_site": {"film's_bonds_changed": {"broken": {"Si–C": 1, "C–H": 2}}, "neighbours_Å": "H 1.62, H 1.63, C 1.71, O 2.18, O 2.23, Si 2.43", "guest's_Bader_charge_e": 0.9, "cell's_moment_μB": 0, "highest_filled_level": {"over_the_film's_valence_edge_eV": -0.4, "share_on_the_guest": 0.42}, "lowest_empty_level": {"over_the_film's_valence_edge_eV": 3.75, "share_on_the_guest": 0.41}, "film's_strain_energy_eV": 11.67, "atoms_within_3.6_Å_of_the_guest_xyz": "H -1.24 -1.04 0.11; H -0.31 -1.08 1.17; C 1.08 -1.11 -0.72; O 0.81 1.97 -0.45; O -0.07 1.44 1.71; Si -1.19 -0.53 -2.06; H 1.81 -1.78 -1.16; Si 0.82 2.68 1.07; O -1.95 0.85 -2.46; O -0.21 -1.01 -3.28; Si -0.49 0.97 3.28; Si 1.51 2.51 -1.88; O -2.37 -1.64 -1.99; H 1.33 -3.16 0.90"}, "highest_top": {"distance_from_the_lowest_site_Å": 2.1, "film's_bonds_changed_since_then": {"made": {"Si–H": 1}}, "neighbours_Å": "H 1.61, C 1.70, O 2.23, O 2.24", "guest's_Bader_charge_e": 1.28, "cell's_moment_μB": 0.0, "guest's_Hirshfeld_moment_μB": 0.01, "highest_filled_level": {"over_the_film's_valence_edge_eV": 1.56, "share_on_the_guest": 0.7}, "lowest_empty_level": {"over_the_film's_valence_edge_eV": 3.47, "share_on_the_guest": 0.6}, "film's_strain_energy_eV": 10.23, "atoms_within_3.6_Å_of_the_guest_xyz": "H -1.08 -0.82 0.86; C 0.34 -1.43 -0.85; O -1.17 1.70 -0.85; O 1.00 0.28 1.99; H 0.46 -2.32 -1.45; O 0.87 1.51 -2.22; O 0.14 2.58 1.24; H -2.47 -0.64 -1.37; Si -1.35 2.51 0.61; Si 1.49 1.88 1.86; O -2.27 1.51 1.44; H -0.91 -3.06 0.40; Si -0.51 2.33 -2.27; Si 0.18 -0.57 3.24; H 0.53 -2.64 1.95; O 2.66 2.06 0.78; O 3.06 0.20 -1.80; O -1.37 -0.08 3.30"}, "hops": [{"top_eV": 2.85, "neighbours_at_the_top_Å": "H 1.61, C 1.70, O 2.23, O 2.24", "next_site_eV": 1.93, "neighbours_there_Å": "H 1.63, C 1.70, O 2.16, O 2.23, O 2.24", "guest_moves_Å": 2.8, "film's_largest_move_Å": 3.1, "lesser_sites_passed": 2}, {"top_eV": 2.51, "neighbours_at_the_top_Å": "H 1.62, C 1.70, O 2.17, O 2.23", "next_site_eV": 1.18, "neighbours_there_Å": "H 1.60, H 1.62, C 1.72, C 2.11, O 2.31, O 2.31", "guest_moves_Å": 1.1, "film's_largest_move_Å": 1.7}, {"top_eV": 2.17, "neighbours_at_the_top_Å": "H 1.60, H 1.61, C 1.70, C 2.13, O 2.37", "next_site_eV": 1.49, "neighbours_there_Å": "H 1.60, H 1.61, C 1.71, C 2.12, O 2.17, O 2.60, O 2.60", "guest_moves_Å": 3.8, "film's_largest_move_Å": 5.8, "lesser_sites_passed": 6}, {"top_eV": 2.2, "top_is": "the highest point of a pull or a band, as no saddle converged", "neighbours_at_the_top_Å": "H 1.61, H 1.63, C 1.71, C 2.11, O 2.17, O 2.53, O 2.69", "next_site_eV": 1.49, "neighbours_there_Å": "H 1.60, H 1.61, C 1.71, C 2.12, O 2.17, O 2.58, O 2.60", "guest_moves_Å": 0.0, "film's_largest_move_Å": 3.2, "lesser_sites_passed": 3}, {"top_eV": 2.39, "neighbours_at_the_top_Å": "H 1.63, H 1.66, C 1.71, H 2.19, O 2.35, O 2.55", "next_site_eV": 1.75, "neighbours_there_Å": "H 1.62, H 1.62, C 1.70, C 2.23, O 2.23, O 2.26", "guest_moves_Å": 2.5, "film's_largest_move_Å": 3.3, "lesser_sites_passed": 4}, {"top_eV": 2.83, "neighbours_at_the_top_Å": "H 1.59, H 1.59, C 1.69, O 2.13, C 2.23", "next_site_eV": 2.58, "neighbours_there_Å": "H 1.61, H 1.62, C 1.69, O 2.17, C 2.24, O 2.32", "guest_moves_Å": 3.0, "film's_largest_move_Å": 3.9, "lesser_sites_passed": 2}], "film's_bonds_changed_at_the_end": {"broken": {"C–H": 3}, "made": {"Si–H": 1, "C–H": 2}}, "lasting_change_in_the_film_eV": 0.62}}, "cell 3": {"search": "610 pulls (211 of them drawing together atoms of the film that had lost a bond) and 20 bands met 397 sites and 23 converged saddles, in 32,271 force calls, of which the last 8,181 gained little or nothing.", "barrier_eV": {"r²SCAN": 3.94, "r²SCAN+rVV10": 3.94, "PBEsol": 4.15, "HSE06": 3.67, "DD-PBE0": 3.05}, "r²SCAN": {"lowest_site": {"film's_bonds_changed": {"broken": {"Si–C": 1, "C–H": 2}}, "neighbours_Å": "H 1.62, H 1.65, C 1.70, O 2.20, O 2.22", "guest's_Bader_charge_e": 1.0, "cell's_moment_μB": 0, "highest_filled_level": {"over_the_film's_valence_edge_eV": -0.44, "share_on_the_guest": 0.42}, "lowest_empty_level": {"over_the_film's_valence_edge_eV": 4.05, "share_on_the_guest": 0.35}, "film's_strain_energy_eV": 12.53, "atoms_within_3.6_Å_of_the_guest_xyz": "H -1.42 -0.35 0.71; H -0.04 0.96 -1.34; C -0.01 -1.42 -0.93; O 2.02 0.74 0.45; O 0.69 -0.39 2.07; Si -2.18 0.48 -1.00; H 0.05 -2.34 -1.51; Si 2.32 -0.23 1.80; O -2.49 1.97 -0.37; O -3.35 -0.56 -0.52; Si -0.15 -0.84 3.44; O -2.38 0.66 -2.59; O -1.95 2.02 2.21; H 2.61 -2.37 0.66"}, "highest_top": {"distance_from_the_lowest_site_Å": 6.7, "film's_bonds_changed_since_then": {"made": {"Si–C": 1, "C–H": 2}}, "neighbours_Å": "H 1.68, O 2.12, O 2.20, O 2.25", "guest's_Bader_charge_e": 0.82, "cell's_moment_μB": 0.0, "guest's_Hirshfeld_moment_μB": 0.03, "highest_filled_level": {"over_the_film's_valence_edge_eV": 2.26, "share_on_the_guest": 0.69}, "lowest_empty_level": {"over_the_film's_valence_edge_eV": 3.85, "share_on_the_guest": 0.62}, "film's_strain_energy_eV": 1.92, "atoms_within_3.6_Å_of_the_guest_xyz": "H 0.89 -0.81 -1.17; O 1.48 1.51 0.20; O -2.12 -0.58 0.02; O -0.33 -2.23 0.08; C 1.10 0.08 -2.05; Si 1.79 1.67 -1.47; H 0.36 0.09 -2.83; Si -1.85 -2.12 -0.57; H 1.93 -0.57 -2.38; Si -0.03 -2.71 1.70; O 1.99 0.58 2.56; O 1.29 -2.01 2.32; Si 2.62 1.53 1.46; Si -3.45 0.00 0.84; O -1.35 -2.22 2.47; O -2.09 -1.98 -2.15"}, "hops": [{"top_eV": 1.66, "neighbours_at_the_top_Å": "H 1.61, C 1.82, O 2.17, O 2.26, Si 2.42", "next_site_eV": 0.25, "neighbours_there_Å": "H 1.61, H 1.62, H 1.62, C 1.71, O 2.31, O 2.35", "guest_moves_Å": 1.9, "film's_largest_move_Å": 2.9, "lesser_sites_passed": 2}, {"top_eV": 2.04, "neighbours_at_the_top_Å": "H 1.62, C 2.01, O 2.12", "next_site_eV": 1.46, "neighbours_there_Å": "H 1.61, H 1.62, C 1.99, C 2.01, O 2.27", "guest_moves_Å": 2.6, "film's_largest_move_Å": 2.7, "lesser_sites_passed": 4}, {"top_eV": 3.04, "top_is": "the highest point of a pull or a band, as no saddle converged", "neighbours_at_the_top_Å": "H 1.59, H 1.71, C 1.97, O 2.23", "next_site_eV": 1.06, "neighbours_there_Å": "H 1.61, H 1.61, C 1.99, C 2.05, O 2.19", "guest_moves_Å": 0.5, "film's_largest_move_Å": 3.6, "lesser_sites_passed": 3}, {"top_eV": 2.75, "top_is": "the highest point of a pull or a band, as no saddle converged", "neighbours_at_the_top_Å": "H 1.62, H 1.84, C 1.89, O 2.08, H 2.41", "next_site_eV": 0.65, "neighbours_there_Å": "H 1.60, H 1.62, H 1.62, C 1.72, O 2.23, O 2.29", "guest_moves_Å": 1.5, "film's_largest_move_Å": 3.1, "lesser_sites_passed": 2}, {"top_eV": 3.94, "neighbours_at_the_top_Å": "H 1.68, O 2.12, O 2.20, O 2.25", "next_site_eV": 0.62, "neighbours_there_Å": "H 1.63, H 1.63, C 1.71, O 2.34, O 2.39, Si 2.42, O 2.52", "guest_moves_Å": 3.8, "film's_largest_move_Å": 3.1, "lesser_sites_passed": 15}, {"top_eV": 2.16, "neighbours_at_the_top_Å": "H 1.61, H 1.63, C 1.70, C 2.16, O 2.22", "next_site_eV": 2.14, "neighbours_there_Å": "H 1.61, H 1.62, C 1.70, C 2.18, O 2.25, O 2.61", "guest_moves_Å": 2.3, "film's_largest_move_Å": 2.5, "lesser_sites_passed": 1}], "film's_bonds_changed_at_the_end": {"broken": {"Si–C": 1, "C–H": 3}, "made": {"Si–C": 1, "Si–H": 1, "C–H": 2}}, "lasting_change_in_the_film_eV": 0.76}}}, "doubts": ["Some of these results are doubtful; see the notes after them."], "notes_on_the_results": {"doubts": ["In cell 1 the guest leaves the film damaged, so a lower way probably exists, which may be a collective one.", "In cell 2 the guest leaves the film damaged, so a lower way probably exists, which may be a collective one.", "At the highest top in cell 3, the state in HSE06 has a moment of about 2 μB, but the structure was found with 0.", "At the highest top in cell 3, the state in DD-PBE0 has a moment of about 4 μB, but the structure was found with 0.", "In cell 3 a clearly lower chain goes 9.5 Å, so the barrier depends much on the distance that is asked.", "In the single step over the highest top in cell 3, one of the film's atoms moves 2.8 Å, and the guest only 0.3 Å. That may be what frees the guest, or a lower chain may avoid it."]}, "run_times": ["further relaxations at one charge, in r²SCAN at the searches' cutoff, in our DFT code, 3 runs (126 atoms): 116 to 150 s each on one H100.", "a stretch of the search for hops, in r²SCAN at the searches' cutoff, in our DFT code, 6 runs (126 atoms): 353 to 3,376 s each on one H100.", "searches for saddles and their ends with a learned potential, and not DFT, 6 runs (126 atoms): 726 to 876 s each on one shared H100.", "single points in r²SCAN, with the search for lower states, in our DFT code, 12 runs (125 to 126 atoms): 54 to 1,805 s each on 8 vCPUs (AMD EPYC 9755).", "single points in r²SCAN, then r²SCAN+rVV10, then PBEsol, with the search for lower states, in our DFT code, 7 runs (126 atoms): 231 to 1,287 s each on 8 vCPUs (AMD EPYC 9755).", "single points in HSE06, then DD-PBE0, with the search for lower states, in our DFT code, 7 runs (126 atoms): 34 to 109 s each on one H100.", "relaxations of the film with the guest taken out, in r²SCAN at the searches' cutoff, in our DFT code, 3 runs (125 atoms): 629 to 860 s each on 4 vCPUs (AMD EPYC 9755).", "saddles from proposed paths, in r²SCAN at the searches' cutoff, in our DFT code (126 atoms): 377 s on one H100.", "bands that could complete a lower chain, in r²SCAN at the searches' cutoff, in our DFT code (126 atoms): 72 s on one H100."]}